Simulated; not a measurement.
{"material": "Cd(0001) on W₂C(101) (ζ-Fe₂N structure)", "family": "metal films on conducting carbides and nitrides", "design": {"metal": "Cd(0001)", "substrate": "W2C(101)"}, "interface": "Cd(0001) on W₂C(101) (ζ-Fe₂N structure)", "metal_structure": "hcp", "model": "A clean film on a clean face, at 0 K. It is strained to a common cell with at least six of its atoms to a layer, and never to a smaller one or a multiple of that, even where the two lattices match, so it usually meets the face at many different sites. The work of adhesion is the work to part them, or twice the metal's surface energy if that is less. The contact angle follows from it by the Young–Dupré equation.", "method": "r²SCAN+rVV10 with PAW at 450 eV, in the DFT code. The learned potential PET-MAD searched for the face's reconstruction and the film's placing, and DFT relaxed the lowest that it found, with the ceramic's lower half held and the film's outer layers rigid. There is no dipole correction. Each material's crystal and surface energy, and an insulator's band edges, were calculated once beforehand, and aren't among this design's timed runs.", "check_against_measurements": {"summary": "The work of adhesion was compared with published wetting, mostly read at second hand (Samsonov 1980, Xiao 1996, Nicholas 1998, Frage 2002, and others). Nearly all is of liquid drops, whose works were divided by 0.78, the median ratio of the liquids' measured tensions to the calculated surface energies. Only six pairs on these crystals were scored, too few for a verdict. Changes between Ag, Cu, Co and Ni on TiN were 0.89 J/m² off, against 1.68 for predicting none. The one change of substrate was 2.7 J/m² off, against a single doubtful angle for Co on ZrN, so the least change is supported only for a change of metal. On TiN and TiC, Ag, Cu, Co and Sn came out 0.5 to 1.2 J/m² too high. Pairs that reacted in the laboratory or were disputed were left out, though some are allowed here, such as Co on TiC. The angle was not scored, and the height is unchecked. Those six are all on the rock salt structure. Two that were found later, Cu on Mo₂C and Ag on Ti₂SnC, were missed by 0.1 and 0.2 J/m². The second was calculated to wet fully, so its value is just twice silver's surface energy. The other structures are unchecked, as are films of Sb, Bi and compounds.", "properties": {"work of adhesion": {"bar": "missed, with an error in a change of 1.30 J/m² where at most 0.45 was allowed, on 4 independent changes where 8 were needed", "least_change_taken_as_resolved": "1.5 J/m²"}}}, "caution": "Some of these results are doubtful; see the notes after them.", "work_of_adhesion_J_per_m2": 0.92, "work_to_part_J_per_m2": 2.19, "work_to_part_before_sides_relax_J_per_m2": 2.88, "work_to_part_by_PET_MAD_J_per_m2": 1.76, "given_back_as_sides_relax_J_per_m2": {"film": 0.41, "ceramic": 0.27}, "contact_angle_degrees": 0, "metal_surface_energy_J_per_m2": 0.46, "ceramic_surface_energy_mean_of_both_faces_J_per_m2": 3.32, "first_layer_above_highest_ceramic_atom_angstrom": 2.02, "first_layer_to_nearest_ceramic_atom": {"Cd–W": {"least_angstrom": 2.76, "mean_angstrom": 2.94, "film_atoms": 16, "film_atoms_near_the_least": 14, "near_means_within_angstrom": 0.35}, "Cd–C": {"least_angstrom": 2.46, "mean_angstrom": 3.07, "film_atoms": 16, "film_atoms_near_the_least": 7, "near_means_within_angstrom": 0.35}}, "in_the_top_angstrom_of_a_cell_of_the_bare_face": "2 C and 4 W", "area_angstrom2": 127.6, "film_principal_strains": [0.0228, 0.0213], "angle_as_laid_between_film_shortest_in_plane_bond_and_face_shortest_repeat_degrees": 0.0, "k_mesh": [4, 1, 1], "crystals": ["W₂C is indexed in Pbcn, with a = 4.710 Å, b = 6.064 Å, c = 5.195 Å, as DFT relaxed it. It started from the Materials Project's entry mp-2034, which PET-MAD relaxed first."], "structure_relaxed_by_PET_MAD": {"cell_angstrom": [[0.0, 6.064, 0.0], [-21.038, 0.0, 0.0], [0.0, 0.0, 30.606]], "elements": ["W", "W", "W", "W", "W", "W", "C", "C", "C", "C", "C", "C", "W", "W", "W", "W", "W", "W", "W", "W", "W", "W", "W", "W", "C", "C", "C", "C", "C", "C", "W", "W", "W", "W", "W", "W", "W", "W", "W", "W", "W", "W", "C", "C", "C", "C", "C", "C", "W", "W", "W", "W", "W", "W", "W", "W", "W", "W", "W", "W", "C", "C", "C", "C", "C", "C", "W", "W", "W", "W", "W", "W", "W", "W", "W", "W", "W", "W", "C", "C", "C", "C", "C", "C", "W", "W", "W", "W", "W", "W", "W", "W", "W", "W", "W", "W", "C", "C", "C", "C", "C", "C", "W", "W", "W", "W", "W", "W", "Cd", "Cd", "Cd", "Cd", "Cd", "Cd", "Cd", "Cd", "Cd", "Cd", "Cd", "Cd", "Cd", "Cd", "Cd", "Cd", "Cd", "Cd", "Cd", "Cd", "Cd", "Cd", "Cd", "Cd", "Cd", "Cd", "Cd", "Cd", "Cd", "Cd", "Cd", "Cd", "Cd", "Cd", "Cd", "Cd", "Cd", "Cd", "Cd", "Cd", "Cd", "Cd", "Cd", "Cd", "Cd", "Cd", "Cd", "Cd", "Cd", "Cd", "Cd", "Cd", "Cd", "Cd", "Cd", "Cd", "Cd", "Cd", "Cd", "Cd", "Cd", "Cd", "Cd", "Cd"], "positions_angstrom": [[-6.372, 2.267, 5.741], [-13.385, 2.267, 5.741], [-20.397, 2.267, 5.741], [-6.339, 5.299, 5.764], [-13.352, 5.299, 5.764], [-20.364, 5.299, 5.764], [-1.356, 5.298, 5.712], [-8.369, 5.298, 5.712], [-15.381, 5.298, 5.712], [-4.879, 3.778, 5.5], [-11.891, 3.778, 5.5], [-18.904, 3.778, 5.5], [-3.344, 5.158, 6.175], [-10.357, 5.158, 6.175], [-17.37, 5.158, 6.175], [-3.362, 2.391, 6.168], [-10.374, 2.391, 6.168], [-17.387, 2.391, 6.168], [-1.201, 3.766, 7.194], [-8.213, 3.766, 7.194], [-15.226, 3.766, 7.194], [-1.197, 0.742, 7.227], [-8.21, 0.742, 7.227], [-15.222, 0.742, 7.227], [-3.292, 0.749, 7.456], [-10.305, 0.749, 7.456], [-17.317, 0.749, 7.456], [-8.389, 2.243, 5.686], [-15.402, 2.243, 5.686], [-1.377, 2.243, 5.686], [-5.376, 0.762, 7.699], [-12.389, 0.762, 7.699], [-19.402, 0.762, 7.699], [-5.358, 3.75, 7.8], [-12.371, 3.75, 7.8], [-19.383, 3.75, 7.8], [-3.115, 2.262, 8.934], [-10.128, 2.262, 8.934], [-17.14, 2.262, 8.934], [-3.112, 5.309, 8.939], [-10.125, 5.309, 8.939], [-17.138, 5.309, 8.939], [-1.658, 3.768, 9.224], [-8.67, 3.768, 9.224], [-15.683, 3.768, 9.224], [-5.175, 5.33, 9.216], [-12.188, 5.33, 9.216], [-19.2, 5.33, 9.216], [-0.227, 5.319, 9.477], [-7.24, 5.319, 9.477], [-14.252, 5.319, 9.477], [-0.185, 2.287, 9.523], [-7.198, 2.287, 9.523], [-14.21, 2.287, 9.523], [-5.06, 3.753, 10.646], [-12.071, 3.773, 10.682], [-19.097, 3.772, 10.686], [-4.996, 0.72, 10.723], [-12.006, 0.729, 10.743], [-19.023, 0.728, 10.746], [-0.083, 0.734, 10.956], [-7.106, 0.73, 10.935], [-14.111, 0.733, 10.948], [-3.595, 2.283, 11.009], [-10.619, 2.295, 11.034], [-17.634, 2.3, 11.03], [-2.175, 0.742, 11.24], [-9.199, 0.753, 11.248], [-16.203, 0.762, 11.246], [-2.12, 3.767, 11.275], [-9.15, 3.786, 11.266], [-16.16, 3.79, 11.271], [-6.971, 2.255, 12.372], [-13.965, 2.273, 12.387], [-21.008, 2.274, 12.403], [-6.937, 5.323, 12.452], [-13.932, 5.337, 12.485], [-20.969, 5.338, 12.491], [-2.024, 5.294, 12.741], [-9.031, 5.327, 12.736], [-16.047, 5.332, 12.732], [-5.525, 3.76, 12.712], [-12.528, 3.779, 12.78], [-19.572, 3.787, 12.794], [-4.116, 5.325, 12.912], [-11.118, 5.334, 13.004], [-18.146, 5.339, 12.994], [-4.051, 2.286, 13.068], [-11.029, 2.319, 13.121], [-18.075, 2.339, 13.108], [-1.863, 3.637, 14.051], [-8.766, 3.66, 13.991], [-15.782, 3.685, 14.008], [-1.955, 0.787, 14.126], [-8.922, 0.826, 14.126], [-15.953, 0.848, 14.102], [-0.433, 2.168, 14.548], [-7.424, 2.192, 14.597], [-14.41, 2.182, 14.541], [-3.952, 0.649, 14.499], [-10.933, 0.74, 14.544], [-17.979, 0.76, 14.501], [-5.963, 0.675, 14.6], [-12.947, 0.688, 14.67], [-19.987, 0.698, 14.704], [-6.089, 3.776, 14.681], [-13.124, 3.793, 14.774], [-20.261, 3.836, 14.766], [-19.713, 8.384, 17.385], [-19.875, 5.306, 17.342], [-17.441, 6.756, 16.877], [-15.254, 8.563, 16.893], [-17.708, 3.793, 16.016], [-15.088, 5.358, 16.387], [-12.49, 8.336, 17.327], [-10.485, 9.94, 16.105], [-12.485, 5.386, 17.338], [-9.946, 7.074, 16.953], [-6.684, 8.18, 17.152], [-3.942, 8.662, 16.118], [-7.862, 5.213, 16.453], [-4.816, 5.339, 16.892], [-22.396, 8.11, 16.88], [-22.579, 5.169, 16.492], [-21.59, 8.284, 19.742], [-21.649, 5.247, 19.696], [-18.847, 6.765, 19.746], [-16.256, 8.3, 19.625], [-18.837, 9.838, 19.767], [-16.227, 5.23, 19.346], [-13.636, 6.792, 19.691], [-10.703, 8.286, 19.702], [-13.59, 9.83, 19.676], [-10.734, 5.206, 19.664], [-8.124, 6.723, 19.421], [-5.534, 8.301, 19.836], [-8.158, 9.813, 19.183], [-5.566, 5.241, 19.787], [-24.147, 6.766, 18.987], [-24.126, 9.79, 18.977], [-20.577, 9.785, 22.321], [-20.577, 6.752, 22.321], [-17.947, 8.269, 22.321], [-15.318, 9.785, 22.321], [-17.947, 5.236, 22.321], [-15.318, 6.752, 22.321], [-12.688, 8.269, 22.321], [-10.058, 9.785, 22.321], [-12.688, 5.236, 22.321], [-10.058, 6.752, 22.321], [-7.428, 8.269, 22.321], [-4.799, 9.785, 22.321], [-7.428, 5.236, 22.321], [-4.799, 6.752, 22.321], [-23.207, 8.269, 22.321], [-23.207, 5.236, 22.321], [-21.454, 8.269, 25.106], [-21.454, 5.236, 25.106], [-18.824, 6.752, 25.106], [-16.194, 8.269, 25.106], [-18.824, 9.785, 25.106], [-16.194, 5.236, 25.106], [-13.564, 6.752, 25.106], [-10.935, 8.269, 25.106], [-13.564, 9.785, 25.106], [-10.935, 5.236, 25.106], [-8.305, 6.752, 25.106], [-5.675, 8.269, 25.106], [-8.305, 9.785, 25.106], [-5.675, 5.236, 25.106], [-24.083, 6.752, 25.106], [-24.083, 9.785, 25.106]]}, "structure_relaxed_by_DFT": {"cell_angstrom": [[0.0, 6.064, 0.0], [-21.038, 0.0, 0.0], [0.0, 0.0, 30.606]], "elements": ["W", "W", "W", "W", "W", "W", "C", "C", "C", "C", "C", "C", "W", "W", "W", "W", "W", "W", "W", "W", "W", "W", "W", "W", "C", "C", "C", "C", "C", "C", "W", "W", "W", "W", "W", "W", "W", "W", "W", "W", "W", "W", "C", "C", "C", "C", "C", "C", "W", "W", "W", "W", "W", "W", "W", "W", "W", "W", "W", "W", "C", "C", "C", "C", "C", "C", "W", "W", "W", "W", "W", "W", "W", "W", "W", "W", "W", "W", "C", "C", "C", "C", "C", "C", "W", "W", "W", "W", "W", "W", "W", "W", "W", "W", "W", "W", "C", "C", "C", "C", "C", "C", "W", "W", "W", "W", "W", "W", "Cd", "Cd", "Cd", "Cd", "Cd", "Cd", "Cd", "Cd", "Cd", "Cd", "Cd", "Cd", "Cd", "Cd", "Cd", "Cd", "Cd", "Cd", "Cd", "Cd", "Cd", "Cd", "Cd", "Cd", "Cd", "Cd", "Cd", "Cd", "Cd", "Cd", "Cd", "Cd", "Cd", "Cd", "Cd", "Cd", "Cd", "Cd", "Cd", "Cd", "Cd", "Cd", "Cd", "Cd", "Cd", "Cd", "Cd", "Cd", "Cd", "Cd", "Cd", "Cd", "Cd", "Cd", "Cd", "Cd", "Cd", "Cd", "Cd", "Cd", "Cd", "Cd", "Cd", "Cd"], "positions_angstrom": [[-6.372, 2.267, 5.741], [-13.385, 2.267, 5.741], [-20.397, 2.267, 5.741], [-6.339, 5.299, 5.764], [-13.352, 5.299, 5.764], [-20.364, 5.299, 5.764], [-1.356, 5.298, 5.712], [-8.369, 5.298, 5.712], [-15.381, 5.298, 5.712], [-4.879, 3.778, 5.5], [-11.891, 3.778, 5.5], [-18.904, 3.778, 5.5], [-3.344, 5.158, 6.175], [-10.357, 5.158, 6.175], [-17.37, 5.158, 6.175], [-3.362, 2.391, 6.168], [-10.374, 2.391, 6.168], [-17.387, 2.391, 6.168], [-1.201, 3.766, 7.194], [-8.213, 3.766, 7.194], [-15.226, 3.766, 7.194], [-1.197, 0.742, 7.227], [-8.21, 0.742, 7.227], [-15.222, 0.742, 7.227], [-3.292, 0.749, 7.456], [-10.305, 0.749, 7.456], [-17.317, 0.749, 7.456], [-8.389, 2.243, 5.686], [-15.402, 2.243, 5.686], [-1.377, 2.243, 5.686], [-5.376, 0.762, 7.699], [-12.389, 0.762, 7.699], [-19.402, 0.762, 7.699], [-5.358, 3.75, 7.8], [-12.371, 3.75, 7.8], [-19.383, 3.75, 7.8], [-3.115, 2.262, 8.934], [-10.128, 2.262, 8.934], [-17.14, 2.262, 8.934], [-3.112, 5.309, 8.939], [-10.125, 5.309, 8.939], [-17.138, 5.309, 8.939], [-1.658, 3.768, 9.224], [-8.67, 3.768, 9.224], [-15.683, 3.768, 9.224], [-5.175, 5.33, 9.216], [-12.188, 5.33, 9.216], [-19.2, 5.33, 9.216], [-0.227, 5.319, 9.477], [-7.24, 5.319, 9.477], [-14.252, 5.319, 9.477], [-0.185, 2.287, 9.523], [-7.198, 2.287, 9.523], [-14.21, 2.287, 9.523], [-5.042, 3.755, 10.647], [-12.05, 3.775, 10.677], [-19.078, 3.775, 10.682], [-4.986, 0.727, 10.721], [-11.988, 0.728, 10.734], [-19.004, 0.731, 10.735], [-0.066, 0.744, 10.949], [-7.085, 0.744, 10.934], [-14.09, 0.748, 10.946], [-3.577, 2.281, 11.022], [-10.596, 2.294, 11.048], [-17.612, 2.305, 11.047], [-2.154, 0.737, 11.219], [-9.173, 0.748, 11.22], [-16.181, 0.758, 11.219], [-2.128, 3.788, 11.273], [-9.155, 3.813, 11.271], [-16.165, 3.82, 11.271], [-6.984, 2.289, 12.369], [-13.982, 2.307, 12.374], [-21.02, 2.295, 12.382], [-6.941, 5.361, 12.443], [-13.928, 5.373, 12.476], [-20.968, 5.374, 12.483], [-2.008, 5.329, 12.738], [-9.015, 5.368, 12.731], [-16.026, 5.374, 12.718], [-5.538, 3.787, 12.683], [-12.535, 3.806, 12.734], [-19.579, 3.813, 12.748], [-4.109, 5.355, 12.89], [-11.112, 5.369, 12.958], [-18.139, 5.375, 12.958], [-4.045, 2.32, 13.065], [-11.027, 2.362, 13.112], [-18.06, 2.393, 13.099], [-1.865, 3.656, 14.02], [-8.806, 3.686, 13.972], [-15.802, 3.72, 13.981], [-1.953, 0.797, 14.134], [-8.922, 0.838, 14.137], [-15.946, 0.864, 14.094], [-0.44, 2.196, 14.523], [-7.411, 2.234, 14.547], [-14.418, 2.227, 14.524], [-3.946, 0.649, 14.49], [-10.92, 0.722, 14.511], [-17.945, 0.762, 14.479], [-5.95, 0.702, 14.551], [-12.94, 0.73, 14.593], [-19.967, 0.746, 14.605], [-6.069, 3.784, 14.642], [-13.072, 3.751, 14.719], [-20.218, 3.8, 14.713], [-19.735, 8.368, 17.257], [-19.848, 5.317, 17.199], [-17.401, 6.794, 16.872], [-15.25, 8.648, 16.898], [-17.69, 3.815, 16.014], [-15.06, 5.381, 16.291], [-12.521, 8.245, 17.225], [-10.389, 9.809, 16.235], [-12.481, 5.313, 17.204], [-9.986, 6.944, 16.919], [-6.789, 8.168, 17.044], [-3.905, 8.781, 16.074], [-7.814, 5.211, 16.404], [-4.77, 5.416, 16.82], [-22.431, 7.997, 16.882], [-22.577, 5.101, 16.45], [-21.519, 8.282, 19.649], [-21.595, 5.238, 19.541], [-18.842, 6.754, 19.619], [-16.234, 8.253, 19.596], [-18.823, 9.834, 19.617], [-16.197, 5.211, 19.302], [-13.606, 6.734, 19.576], [-10.694, 8.323, 19.53], [-13.58, 9.777, 19.56], [-10.713, 5.236, 19.512], [-8.106, 6.77, 19.412], [-5.52, 8.312, 19.683], [-8.126, 9.841, 19.138], [-5.587, 5.246, 19.673], [-24.137, 6.751, 19.062], [-24.115, 9.796, 18.937], [-20.565, 9.797, 22.148], [-20.565, 6.765, 22.148], [-17.935, 8.281, 22.148], [-15.306, 9.797, 22.148], [-17.935, 5.249, 22.148], [-15.306, 6.765, 22.148], [-12.676, 8.281, 22.148], [-10.046, 9.797, 22.148], [-12.676, 5.249, 22.148], [-10.046, 6.765, 22.148], [-7.416, 8.281, 22.148], [-4.786, 9.797, 22.148], [-7.416, 5.249, 22.148], [-4.786, 6.765, 22.148], [-23.195, 8.281, 22.148], [-23.195, 5.249, 22.148], [-21.442, 8.281, 24.934], [-21.442, 5.249, 24.934], [-18.812, 6.765, 24.934], [-16.182, 8.281, 24.934], [-18.812, 9.797, 24.934], [-16.182, 5.249, 24.934], [-13.552, 6.765, 24.934], [-10.922, 8.281, 24.934], [-13.552, 9.797, 24.934], [-10.922, 5.249, 24.934], [-8.293, 6.765, 24.934], [-5.663, 8.281, 24.934], [-8.293, 9.797, 24.934], [-5.663, 5.249, 24.934], [-24.071, 6.765, 24.934], [-24.071, 9.797, 24.934]]}, "work_of_adhesion_is_capped": "The calculated work to part is larger than the metal's own work of cohesion, so the work of adhesion is the latter. The work to part is the interface's, and a margin of under about 0.1 J/m² doesn't settle which would break first.", "notes_on_the_results": {"warnings": ["The first layer's atoms have moved sideways against one another by 0.8 Å in rms, so that layer has turned or rearranged under the rest of the film, and the results are for that structure. In PET-MAD this placing takes 1.76 J/m² to part, against a median of 1.74 for all 16."]}, "run_times": ["search of a film's placings with PET-MAD (172 atoms): 116 s on 16 vCPUs (Intel Xeon).", "r²SCAN+rVV10 relaxation of a slab, 5 runs (64 to 172 atoms): 49 to 743 s each on 16 vCPUs (AMD EPYC, Intel Xeon)."]}